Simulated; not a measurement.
{"formula": "CaNiIn", "space_group": "C2/m", "property": "relaxed structure and formation energy", "method": {"name": "r²SCAN", "program": "dft", "known_error": "On alloys and other crystals with few anions or none in our tests, it missed measured formation enthalpies by 0.05 eV per atom and volumes by 1.5% on average. Its competing phases and elements may have used any of our builds. Put on one zero, their energies agreed within 0.13 meV per atom in nine of ten, but about one magnetic run in fifty ended in another state."}, "notes": ["A learned potential took the relaxation's first steps, and DFT finished it. No distortion of lower symmetry was looked for, except any that an order of spins or orbitals brings, so the crystal may be unstable against one.", "The hull is built from a list of measured and predicted phases of these elements, in the same method. Most of those were relaxed by a learned potential and then loosely by DFT, which in a few left the potential's cell as it was.", "In our tests the cohesive energies of 22 transition metals missed by 0.4 eV per atom on average, and a compound carries its elements' errors in proportion.", "The states at the Fermi level are averaged over about 0.1 eV.", "The formation energy is relative to fcc Ca, ferromagnetic fcc Ni and tetragonal In."], "structure": {"cell": {"a": 12.283, "b": 4.163, "c": 5.249, "beta": 102.11}, "sites": [["Ca", "4i", 0.1267, 0, 0.3199], ["Ni", "4i", 0.2165, 0, 0.8897], ["In", "4i", 0.4118, 0, 0.2067]], "relaxed_in": "r²SCAN", "before_relaxation": {"source": "a calculated one from the Alexandria database", "space_group": "C2/m", "cell": {"a": 12.623, "b": 4.064, "c": 5.36, "beta": 101.78}, "sites": [["Ca", "4i", 0.1298, 0, 0.3187], ["Ni", "4i", 0.22, 0, 0.8841], ["In", "4i", 0.4144, 0, 0.2098]]}}, "values": {"formation_energy_eV_per_atom": -0.368, "energy_above_hull_meV_per_atom": 22, "cohesive_energy_eV_per_atom": 3.41, "band_gap_eV": 0.0, "states_at_fermi_level_per_eV_per_atom": 0.48, "unenhanced_sommerfeld_coefficient_mJ_per_K2_per_mol_of_atoms": 1.13, "density_g_per_cm3": 5.41, "volume_Å3_per_atom": 21.87, "magnetic_order": "none", "dimensions_of_bonding": 3, "is_polar": false, "nearest_neighbours_Å": {"Ni–Ni": 2.44, "Ni–In": 2.6, "Ca–Ni": 2.71}, "neighbours": {"Ca": "4 Ni (1 at 2.71, 1 at 2.96 and 2 at 3.18 Å) and 6 In (2 at 3.32, 2 at 3.35 and 2 at 3.41 Å)", "Ni": "2 Ni at 2.44 Å, 3 In (2 at 2.60 and 1 at 2.62 Å) and 4 Ca (1 at 2.71, 1 at 2.96 and 2 at 3.18 Å)", "In": "3 Ni (2 at 2.60 and 1 at 2.62 Å), 6 Ca (2 at 3.32, 2 at 3.35 and 2 at 3.41 Å) and 2 In at 3.37 Å"}, "shortest_distances_of_other_pairs_Å": {"Ca–Ca": 3.83}, "lowest_mixture_of_other_formulas": [{"formula": "CaIn", "space_group": "I4/mmm", "share_of_atoms": 0.667, "formation_energy_eV_per_atom": -0.586, "structure_is_from": "the Materials Project"}, {"formula": "Ni", "share_of_atoms": 0.333}], "energy_above_that_mixture_meV_per_atom": 22}, "notes_on_the_results": {"notes": ["Another structure of this formula, one built by analogy with a form of CaPdIn, in space group Pnma, lies 25 meV per atom above the crystal.", "No lower state came from starting with parallel or opposed spins."]}, "run_times": {"relaxation_and_ground_state": ["The learned potential PET-OMat, first guess at the structure, which DFT may not use (6 atoms): 14 s on 4 vCPUs (AMD EPYC).", "r²SCAN single point, 9 runs (6 atoms): from 9 s (270 k-points, light settings) to 24 s (270 k-points, spin-polarised, light settings) on 4 vCPUs (AMD EPYC), summing to 2.5 min.", "r²SCAN single point, 4 runs (12 atoms, spin-polarised, light settings): from 8 s to 11 s (both of those: 144 k-points) on 16 vCPUs (AMD EPYC), summing to 37 s.", "r²SCAN relaxation, 2 runs (6 atoms): 11 s (288 k-points, 6 steps) and 18 s (720 k-points, 5 steps) on 16 vCPUs (AMD EPYC).", "r²SCAN single point with band energies (6 atoms, 384 k-points, bands at 488 k-points): 8 s on 16 vCPUs (AMD EPYC).", "Together these used 30 vCPU-minutes."]}}